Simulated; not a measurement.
{"formula": "HgZn2In2Cl6", "space_group": "P-1", "property": "electric field gradients and quadrupole couplings", "method": {"name": "r²SCAN+rVV10", "program": "dft", "known_error": "These runs use's own PAW data, which differ from the ground state's."}, "notes": ["The gradients are for atoms at rest. Vzz is the tensor's principal value of largest size. A coupling is the size of eQVzz/h, for the isotope's tabulated quadrupole moment Q (Stone, IAEA, INDC(NDS)-0833, 2021). A site's number counts its element's sites in the structure's order.", "Spin–orbit coupling is left out, which can move the gradients at and beside Hg and In. In our tests it moved some heavy elements' by next to nothing, and Bi's in Bi₂Se₃ by over half.", "We haven't compared a gradient at Hg with measurement, so the known error doesn't cover it.", "The remaining notes are on the crystal's structure and ground state.", "The gap of a halide in r²SCAN+rVV10 is typically 25 to 35% too narrow, by our tests."], "caution": "Some of these results are doubtful; see the notes after them.", "values": {"sites": {"Hg": {"Vzz_1e21_V_per_m2": -10.5, "asymmetry": 0.31, "Vzz_axis": "towards a neighbouring In", "isotope": "201Hg", "quadrupole_coupling_size_MHz": 98.3, "highest_NQR_line_MHz": 49.9}, "Zn": {"Vzz_1e21_V_per_m2": 5.2, "asymmetry": 0.31, "isotope": "67Zn", "quadrupole_coupling_size_MHz": 15.3, "highest_NQR_line_MHz": 4.51}, "In": {"Vzz_1e21_V_per_m2": 4.79, "asymmetry": 0.85, "isotope": "115In", "quadrupole_coupling_size_MHz": 89.5, "highest_NQR_line_MHz": 14.0}, "Cl1": {"Vzz_1e21_V_per_m2": -8.65, "asymmetry": 0.39, "isotope": "35Cl", "quadrupole_coupling_size_MHz": 17.1, "highest_NQR_line_MHz": 8.76}, "Cl2": {"Vzz_1e21_V_per_m2": 9.02, "asymmetry": 0.34, "isotope": "35Cl", "quadrupole_coupling_size_MHz": 17.8, "highest_NQR_line_MHz": 9.08}, "Cl3": {"Vzz_1e21_V_per_m2": 10.7, "asymmetry": 0.31, "isotope": "35Cl", "quadrupole_coupling_size_MHz": 21.0, "highest_NQR_line_MHz": 10.7}}}, "structure": {"cell": {"a": 6.805, "b": 6.085, "c": 7.13, "alpha": 86.01, "beta": 85.59, "gamma": 94.65}, "sites": [["Hg", "1a", 0, 0, 0], ["Zn", "2i", 0.4318, 0.5973, 0.1996], ["In", "2i", -0.1765, 0.1213, 0.3913], ["Cl", "2i", 0.2735, 0.5153, 0.9259], ["Cl", "2i", 0.4439, 0.9591, 0.2454], ["Cl", "2i", 0.2526, 0.4218, 0.4481]], "relaxed_in": "r²SCAN+rVV10", "starting_structure": "a calculated one from the Alexandria database"}, "ground_state": {"method": "r²SCAN+rVV10", "program": "dft", "energy_above_hull_meV_per_atom": 40, "magnetic_order": "none"}, "notes_on_the_results": {"notes": ["Where the asymmetry is near 1, Vzz's sign and axis say little.", "The remaining notes are on the crystal's structure and ground state.", "The crystal's relaxation moved far from the starting structure."]}, "run_times": {"this_property": ["r²SCAN+rVV10 single point with electric field gradients (11 atoms, 144 k-points): 34 s on 4 vCPUs (Intel Xeon)."]}}